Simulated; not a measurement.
{"formula": "Sc2MgTiO", "space_group": "P4/mmm", "property": "orbital make-up of the electronic states", "method": {"name": "r²SCAN, with Löwdin's projections of the states", "program": "our DFT code", "known_error": "In our tests on 61 crystals, our DFT code and VASP agreed within 0.05 eV on a centre and 1 point on a share nine times in ten, but another choice of orbitals often changes a share by 10 to 60% of itself, and typically moves a centre by 0.1 eV, or by 0.3 for an early metal's d and 0.7 for a metal's p."}, "notes": ["Our DFT code projects the states on free atoms' orbitals, made orthogonal by Löwdin's method, and our own script averages over energy, so counts and shares are approximate.", "A shell's centre is the mean energy of the middle 80% of its filled states, over all its element's atoms, and its marks are the means around their 10% and 90% points. Its count includes its share of the bonds, so a formally empty shell has one too.", "What a shell has below the lowest energy that is counted, as in the 2s bands of N, O and F, is left out, so its count can be short.", "Energies are from the Fermi level, and states are counted down to −12 eV. A shell may have gaps between its marks, so its centre is a mean and needn't be a level. Weight in a distant band can pull a mark far out, and the centre too.", "Densities of states are of both spins, and are converged to about 5%, except beside narrow peaks and in dips. Those at the Fermi level are averaged over about 0.1 eV, so beside a steep edge they take in its tail.", "The rest of the states lies in shells that aren't named, such as most elements' outer s, or in no orbital, as between the atoms. Most metals' empty p shells aren't projected on, so their neighbours' counts and shares take in part of that weight.", "The d shell of Sc is wide enough to take in part of the neighbours' states, so its weight in the filled states and at the Fermi level can be too high.", "The remaining notes are on the crystal's structure and ground state.", "r²SCAN can give a metal moments that are too large, or that the real one lacks, and can choose the wrong order."], "structure": {"cell": {"a": 4.429, "c": 4.308}, "sites": [["Sc", "2e", 0, 0.5, 0.5], ["Mg", "1a", 0, 0, 0], ["Ti", "1c", 0.5, 0.5, 0], ["O", "1d", 0.5, 0.5, 0.5]], "relaxed_in": "r²SCAN", "starting_structure": "a calculated one from the Alexandria database"}, "values": {"filled_shells": {"Sc 3d": {"electrons_per_atom": 2.0, "centre_eV": -1.57, "lower_mark_eV": -5.9, "upper_mark_eV": -0.4}, "Ti 3d": {"electrons_per_atom": 3.0, "centre_eV": -1.19, "lower_mark_eV": -4.8, "upper_mark_eV": -0.4}, "O 2p": {"electrons_per_atom": 5.0, "centre_eV": -6.91, "lower_mark_eV": -7.5, "upper_mark_eV": -6.1}}, "states_at_the_fermi_level_per_eV_per_atom": 0.37, "mean_states_per_eV_per_atom_in_ranges_from_the_fermi_level": {"−1.5 to 0 eV": 0.75, "−0.3 to 0 eV": 0.31, "0 to 0.3 eV": 0.61, "0 to 1.5 eV": 0.9}, "shares_at_the_fermi_level_percent": {"Sc 3d": 51, "Ti 3d": 39, "O 2p": 1, "the rest": 9}, "states_at_the_fermi_level_per_eV_per_atom_of_its_element": {"Sc 3d": 0.47, "Ti 3d": 0.72, "O 2p": 0.023}}, "ground_state": {"method": "r²SCAN", "program": "our DFT code", "energy_above_hull_meV_per_atom": 88, "magnetic_order": "antiferromagnetic"}, "notes_on_the_results": {"notes": ["Within 1.5 eV of the Fermi level the density of states, per eV and atom and averaged over about 0.1 eV, is highest (1.33) at −0.80 eV. It stays above half of that from −1.23 to −0.48 eV. Within 1.5 eV of the Fermi level it is lowest (0.30) at −0.15 eV."]}, "run_times": {"this_property": ["Our DFT code, r²SCAN single point with density of states (10 atoms, 8×8×8 k-mesh, 15×15×15 k-mesh for the density of states, spin-polarised): 28 s on 16 vCPUs (Intel Xeon)."]}}